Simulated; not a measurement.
{"formula": "Li2TeO3", "space_group": "P-1", "property": "refractive index and optical absorption", "method": {"name": "r²SCAN+rVV10 by independent particles, moved to HSE06's gap, without excitons, local fields, phonons or spin–orbit coupling", "program": "dft", "known_error": "In our tests on 54 crystals with direct gaps over 1.2 eV, it missed the refractive index measured below the gap by 3% on average, while Abbe numbers were about a quarter too high, and absorption near the edge was often only half the measured."}, "notes": ["Local fields would lower the index and the absorption most for light polarised perpendicular to its layers. In our tests on four layered semiconductors, that index less the one within the layers was 0.2 to 0.6 too high, so a large birefringence may be half the real one, and a small one many times too small or of the wrong sign. If p, d or f levels of Te form a band edge, spin–orbit coupling mixes them, which can shrink the spread between polarisations.", "Coordinates of k are in the reciprocal axes of the conventional cell.", "The remaining notes are on the crystal's structure and ground state.", "The gap in r²SCAN+rVV10 is typically 20 to 30% too narrow, by our tests."], "structure": {"cell": {"a": 4.992, "b": 5.359, "c": 6.933, "alpha": 73.67, "beta": 84.41, "gamma": 62.46}, "sites": [["Li", "2i", 0.0248, 0.3693, 0.3611], ["Li", "2i", 0.3395, 0.7371, 0.366], ["Te", "2i", 0.3198, 0.8733, 0.8273], ["O", "2i", 0.0625, 0.235, 0.6601], ["O", "2i", 0.3145, 0.1081, 0.2153], ["O", "2i", 0.361, 0.6391, 0.6603]], "relaxed_in": "r²SCAN+rVV10", "starting_structure": "a calculated one from the Alexandria database"}, "values": {"refractive_index_at_long_wavelengths": 1.83, "electronic_permittivity": 3.36, "refractive_index_at_589_nm": 1.87, "refractive_index_at_589_nm_by_polarisation": {"at 32° from c": 1.77, "at 16° from b": 1.91, "at 43° from a": 1.94}, "birefringence_at_long_wavelengths": 0.151, "birefringence_at_589_nm": 0.169, "abbe_number": 28, "onset_of_direct_absorption_at_1_per_μm_eV": 4.8, "onset_above_band_gap_eV": 0.17, "onset_of_direct_absorption_at_10_per_μm_eV": 4.92, "direct_absorption_at_589_nm_per_μm": 0, "efficiency_of_an_ideal_solar_cell_0.5_μm_thick_by_direct_absorption_percent": 0.0}, "ground_state": {"method": "r²SCAN+rVV10", "program": "dft", "energy_above_hull_meV_per_atom": 0, "magnetic_order": "none"}, "notes_on_the_results": {"notes": ["Every transition is moved up by 0.81 eV, which makes the least direct gap 4.80 eV, as in HSE06. The band gap in HSE06 is 4.62 eV, and without phonons nothing is absorbed between the two.", "The transition across r²SCAN+rVV10's least direct gap, at a point near k = (0.46, 0.43, 0.42), is allowed: its Kane energy 2|p|²/m is 1.63 eV, as a mean over polarisations.", "Some polarisation reaches 1 per μm at 4.80 eV, and at 5.14 eV all of them do, a spread of 0.35 eV. The first polarisation lies at 48° from b and the last at 23° from a, 89° apart.", "Up to 12 eV, the mean ε₂, smoothed by 0.1 eV, has peaks of 3.8 at 7.4 eV and 4.3 at 8.9 eV.", "The onsets share the error of HSE06's gap. In our tests on crystals other than halides to which it gave 4 to 6 eV, HSE06 missed 14 measured band gaps by 0.4 eV on average, nearly always too narrow, and 28 edges of absorption by as much, either way."]}, "run_times": {"this_property": ["HSE06 single point with band energies (12 atoms, 48 k-points, bands at 6 k-points): 26 s on 16 vCPUs (Intel Xeon).", "r²SCAN+rVV10 single point with independent-particle optics (12 atoms, 120 k-points, 60-point k-mesh for the optics, 76 bands, k·p interpolation between the k-points): 40 s on 16 vCPUs (Intel Xeon).", "r²SCAN+rVV10 single point with independent-particle optics (12 atoms, 120 k-points, 1 k-point for the optics, 21 empty bands): 18 s on 16 vCPUs (Intel Xeon).", "Together these used 22 vCPU-minutes."]}}